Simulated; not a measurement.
{"formula": "Sr3BN3", "space_group": "P4/mmm", "property": "point defect", "of": {"defect": "B on N's site", "site": ["N", "2g", 0, 0, 0.3392]}, "method": {"name": "HSE06 supercell at one k-point, with the atoms held where r²SCAN left them after a search in PBEsol, and corrected for its size", "program": "VASP 6.6.1, with our DFT code for the band gap and the permittivities, and pydefect 0.10.1 for the correction"}, "notes": ["Charges from 0 to −2 were calculated, in a supercell of 56 atoms whose images lie 10.8 Å apart. There, at one mean-value k-point, away from Γ, VASP relaxed nine defect structures with PBEsol, and then, with r²SCAN, the best at each charge that the defect held. A relaxation stops, often at its first step in the second functional, once it is predicted to gain under 4 meV more in the first or 8 meV in the second, and that gain is counted. One that runs out of steps may have up to 50 meV left. The size correction (after Kumagai and Oba) uses a static permittivity of 17 to 21 by axis. Of two sites it is on the one that is lowest at a charge of −2, by 1.56 eV in PBEsol. Its other charges were started only there, and on another site its levels may differ.", "Each charge's spin was chosen at a k-point that splits degenerate levels, and in PBEsol unless another came close there, so a higher one may be the true one. Only the nearest neighbours are listed, so longer bonds may be left out."], "caution": "Some of these results are doubtful; see the notes after them.", "structure": {"cell": {"a": 3.825, "c": 8.395}, "sites": [["Sr", "1a", 0, 0, 0], ["Sr", "2h", 0.5, 0.5, 0.2858], ["B", "1b", 0, 0, 0.5], ["N", "1c", 0.5, 0.5, 0], ["N", "2g", 0, 0, 0.3392]], "relaxed_in": "r²SCAN", "starting_structure": "a calculated one from the Open Quantum Materials Database"}, "values": {"host_band_gap_eV": 1.33, "stable_charges": [0, -1, -2], "further_charges_may_be_stable": true, "transition_levels": [{"charges": "0/-1", "above_valence_band_eV": null, "below_conduction_band_eV": null}, {"charges": "-1/-2", "above_valence_band_eV": 0.8, "below_conduction_band_eV": 0.53}]}, "ground_state": {"method": "r²SCAN", "program": "our DFT code", "energy_above_hull_meV_per_atom": 0, "magnetic_order": "none"}, "notes_on_the_results": {"notes": ["VASP then ran HSE06 on four of the defect's structures and on the perfect cell, with the atoms held. Those are the states that were stable in r²SCAN or might become so, and the hybrid hasn't tested any other charge. The valence-band top is the perfect cell's highest level, moved by r²SCAN's step from its k-point to the true top, and the gap of 1.3 eV is HSE06's by our DFT code.", "A carrier that is widely spread in r²SCAN isn't shown to be localised in the hybrid. In so small a cell its exchange with itself and the size correction then make its level too deep, so that isn't settled. In our tests such acceptors came out 0.15 to 0.35 eV deeper than measured.", "As the Fermi level rises through the gap, the defect's charge goes from 0 to −1, then −2. (0/−1) isn't settled, and came out 0.12 eV above the valence-band top and 1.20 eV below the conduction-band bottom. (−1/−2) lies 0.80 eV above the valence-band top and 0.53 eV below the conduction-band bottom. No positive state was found to be stable in the gap.", "Counting from the valence-band top, the study from r²SCAN's energies, in the same gap, has (0/−1) not settled; (−1/−2) at 0.84 eV.", "At a charge of −2, it has 1 B at 1.54 Å, where N had 1 B at 1.35 Å, and lies 0.3 Å off the site. At a charge of −1, with one unpaired electron and 69% of the atoms' spin on one B and one N, it has 1 B at 1.56 Å, where N had 1 B at 1.35 Å. At a charge of 0, with two unpaired electrons and 59% of the atoms' spin on one B and one N, it has 1 B at 1.57 Å, where N had 1 B at 1.35 Å.", "At a charge of 0, HSE06 leaves a force of 1.4 eV/Å, net of any in the perfect cell, on an atom, so that state might gain up to some tenths of an eV by relaxing.", "No run was made at a positive charge, since the search stops where PBEsol shows no level of the defect's own for more holes, so such a state isn't ruled out.", "The remaining notes are on the crystal's structure and ground state.", "At its size, the gap in r²SCAN is typically 20 to 40% too narrow, by our tests, and can be under half the real one."], "on_the_method": {"known_error": "This sort of defect wasn't checked systematically, but donors' levels deeper than 0.1 eV were 0.3 eV from measured ones on average, and anion vacancies' 0.5 eV."}}, "run_times": {"this_property": ["Our DFT code, r²SCAN single point (7 atoms, 72 k-points): 6 s on 4 vCPUs (Intel Xeon).", "Our DFT code, HSE06 single point (7 atoms, 128 k-points): 18 s on 16 vCPUs (Intel Xeon).", "Our DFT code, r²SCAN single point with band energies (7 atoms, 144 k-points, bands at 4 k-points): 8 s on 4 vCPUs (Intel Xeon).", "Our DFT code, r²SCAN DFPT Γ-point phonons, permittivity and Born charges with their ground state (7 atoms, 192 k-points, 605-point k-mesh for the density and further k-points of its own for the field's response): 23 s on 16 vCPUs (AMD EPYC).", "pydefect, finite-size charge corrections, 15 runs: 2 to 7 s each on 4 vCPUs, summing to 45 s.", "Its runs, timed or not, include those on the perfect crystal, and the semilocal search for the defect's structures."]}}